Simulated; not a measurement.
{"formula": "C26H32Cl2MnN4O2", "space_group": "P-1", "property": "relaxed structure and formation energy", "method": {"name": "r²SCAN+rVV10", "program": "dft", "known_error": "On molecular and organic crystals with hydrogen in our tests, none with a Hubbard U, it put 14 formation energies 0.1 eV per atom below their measured enthalpies, and made volumes 5% too small, on average. Its competing phases and elements may have used any of our builds. Put on one zero, their energies agreed within 0.13 meV per atom in nine of ten, but about one magnetic run in fifty ended in another state."}, "notes": ["The hull is built from a list of measured and predicted phases of these elements, in the same method. Most of those were relaxed by a learned potential and then loosely by DFT, which in a few left the potential's cell as it was.", "In our tests the cohesive energies of 22 transition metals missed by 0.4 eV per atom on average, and a compound carries its elements' errors in proportion.", "The formation energy leaves out zero-point energy, which matters with so much hydrogen, and in our tests those of compounds rich in N–H bonds lay 0.06 to 0.19 eV per atom below their measured enthalpies.", "The cohesive energy is relative to free atoms, and not to free molecules.", "An organic compound can lie far above the hull and still keep, since its bonds change only over high barriers.", "The groups are judged by their atoms' distances, and leave out bonds to metals.", "A label such as N1 counts that element's sites, in the structure's order.", "Our list of phases has no other structure of this formula, so none was compared.", "Without a U, the gap in r²SCAN+rVV10 of a compound with moments on an open d shell can be several times too narrow.", "r²SCAN+rVV10 can choose the wrong magnetic order, or give one to a crystal that really has none."], "caution": "Some of these results are doubtful; see the notes after them.", "structure": {"cell": {"a": 5.495, "b": 9.369, "c": 12.37, "alpha": 105.2, "beta": 91.65, "gamma": 100.6}, "sites": [["N", "2i", 0.1463, 0.7885, 0.0037], ["N", "2i", 0.1829, 0.281, 0.3163], ["H", "2i", -0.0007, 0.2367, 0.3143], ["H", "2i", 0.0422, 0.1041, 0.4495], ["H", "2i", 0.0943, 0.783, 0.081], ["H", "2i", 0.0666, 0.8346, 0.3464], ["H", "2i", 0.0945, 0.6083, 0.46], ["H", "2i", 0.2071, 0.3885, 0.31], ["H", "2i", 0.2334, 0.3969, 0.7042], ["H", "2i", 0.268, 0.1764, 0.1922], ["H", "2i", 0.3355, 0.8148, 0.009], ["H", "2i", 0.304, 0.3799, 0.0118], ["H", "2i", 0.3046, 0.0742, 0.6063], ["H", "2i", 0.3387, 0.8591, 0.2761], ["H", "2i", 0.3905, 0.6469, 0.84], ["H", "2i", 0.3522, 0.5794, 0.6161], ["H", "2i", 0.447, 0.068, 0.1354], ["H", "2i", 0.4631, 0.628, 0.1496], ["Mn", "1a", 0, 0, 0], ["C", "2i", 0.0536, 0.6487, 0.9225], ["C", "2i", 0.1131, 0.4471, 0.765], ["C", "2i", 0.1266, 0.6326, 0.233], ["C", "2i", 0.2024, 0.5871, 0.841], ["C", "2i", 0.1881, 0.4284, 0.0754], ["C", "2i", 0.2326, 0.1658, 0.469], ["C", "2i", 0.2241, 0.7831, 0.3167], ["C", "2i", 0.2762, 0.5671, 0.1525], ["C", "2i", 0.2839, 0.6723, 0.4794], ["C", "2i", 0.327, 0.2647, 0.4066], ["C", "2i", 0.3792, 0.1498, 0.5569], ["C", "2i", 0.3783, 0.7687, 0.4149], ["C", "2i", 0.4276, 0.6561, 0.5678], ["O", "2i", 0.3161, 0.1192, 0.1182], ["Cl", "2i", 0.2588, 0.0409, 0.8401]], "relaxed_in": "r²SCAN+rVV10", "before_relaxation": {"source": "a measured one from the Crystallography Open Database", "space_group": "P-1", "cell": {"a": 5.691, "b": 9.5, "c": 12.745, "alpha": 104.06, "beta": 92.72, "gamma": 102.42}, "sites": [["N", "2i", 0.1159, 0.785, 0.0054], ["N", "2i", 0.1878, 0.2712, 0.3185], ["H", "2i", 0.0365, 0.2174, 0.3148], ["H", "2i", 0.0758, 0.1132, 0.4581], ["H", "2i", 0.0786, 0.7667, 0.0694], ["H", "2i", 0.0983, 0.8152, 0.3402], ["H", "2i", 0.1342, 0.6183, 0.4622], ["H", "2i", 0.186, 0.3683, 0.3256], ["H", "2i", 0.1935, 0.4225, 0.7225], ["H", "2i", 0.2402, 0.1388, 0.1933], ["H", "2i", 0.2784, 0.8064, 0.0084], ["H", "2i", 0.3062, 0.3986, 0.0306], ["H", "2i", 0.3113, 0.0939, 0.6036], ["H", "2i", 0.3313, 0.8444, 0.2804], ["H", "2i", 0.3341, 0.6485, 0.8498], ["H", "2i", 0.3676, 0.5998, 0.6089], ["H", "2i", 0.4116, 0.0472, 0.1285], ["H", "2i", 0.4464, 0.6228, 0.1593], ["Mn", "1a", 0, 0, 0], ["C", "2i", 0.0298, 0.6466, 0.9239], ["C", "2i", 0.0917, 0.4579, 0.7722], ["C", "2i", 0.1412, 0.626, 0.2322], ["C", "2i", 0.1774, 0.5936, 0.849], ["C", "2i", 0.2043, 0.4345, 0.0801], ["C", "2i", 0.2351, 0.1685, 0.4739], ["C", "2i", 0.2347, 0.7751, 0.3152], ["C", "2i", 0.2882, 0.5693, 0.1575], ["C", "2i", 0.2941, 0.6728, 0.4776], ["C", "2i", 0.3265, 0.2605, 0.4102], ["C", "2i", 0.3774, 0.1569, 0.5616], ["C", "2i", 0.3863, 0.7636, 0.4123], ["C", "2i", 0.4346, 0.6609, 0.5657], ["O", "2i", 0.3029, 0.1126, 0.1244], ["Cl", "2i", 0.2767, 0.0449, 0.8546]]}}, "values": {"formation_energy_eV_per_atom": -0.234, "energy_above_hull_meV_per_atom": 123, "cohesive_energy_eV_per_atom": 4.8, "band_gap_eV": 2.72, "gap_is_direct": false, "least_direct_gap_eV": 2.78, "density_g_per_cm3": 1.54, "volume_Å3_per_atom": 8.99, "magnetic_order": "ferromagnetic", "kind_of_order_is_decided_in_this_method": false, "net_moment_μB_per_formula_unit": 5.0, "covalent_groups_of_non_metals_per_formula_unit": {"C13H14N2": 2, "H2O": 2}, "dimensions_of_bonding": 0, "is_polar": false, "nearest_neighbours_Å": {"H–O": 0.98, "N–H": 1.01, "H–C": 1.08, "C–C": 1.39, "H–Cl": 2.12, "Mn–O": 2.16}, "neighbours": {"N1": "2 H at 1.02 Å (108° apart), 1 C at 1.42 Å and 1 Mn at 2.28 Å (C–N–Mn 121°)", "N2": "2 H at 1.01 and 1.02 Å (110° apart) and 1 C at 1.41 Å", "H1 and H3": "1 N at 1.01 to 1.02 Å, facing 1 Cl at 2.81 to 2.88 Å (N–H···Cl 113 to 125°)", "H2, H4, H5, H7, H10, H11, H12, H13, H14 and H16": "1 C at 1.08 to 1.09 Å", "H6": "1 N at 1.02 Å", "H8": "1 O at 1.00 Å, facing 1 N at 1.72 Å (O–H···N 177°)", "H9": "1 N at 1.02 Å, facing 1 O at 2.60 Å (N–H···O 138°)", "H15": "1 O at 0.98 Å, facing 1 Cl at 2.12 Å (O–H···Cl 175°)", "Mn": "2 O at 2.16 Å, 2 N at 2.28 Å and 2 Cl at 2.54 Å [MnO₂N₂Cl₂ octahedron, angles 85 to 95°]", "C1 and C10": "2 C at 1.39 to 1.40 Å and 1 N at 1.41 to 1.42 Å", "C2, C4, C5, C6, C8, C9, C11 and C13": "1 H at 1.08 to 1.09 Å and 2 C at 1.39 to 1.40 Å (C–C–C 120 to 121°)", "C3 and C12": "3 C at 1.39 to 1.51 Å", "C7": "2 H at 1.09 Å (107° apart) and 2 C at 1.51 Å (C–C–C 112°)", "O": "2 H at 0.98 and 1.00 Å (106° apart) and 1 Mn at 2.16 Å", "Cl": "1 H at 2.12 Å (bonded to another atom) and 1 Mn at 2.54 Å"}, "lowest_mixture_of_other_formulas": [{"formula": "C", "share_of_atoms": 0.326}, {"formula": "CH4", "space_group": "I-43m", "share_of_atoms": 0.311, "formation_energy_eV_per_atom": -0.258, "structure_is_from": "the Materials Project"}, {"formula": "NH4Cl", "space_group": "P-43m", "share_of_atoms": 0.179, "formation_energy_eV_per_atom": -0.706, "structure_is_from": "the Materials Project"}, {"formula": "NH3", "space_group": "P2_13", "share_of_atoms": 0.08, "formation_energy_eV_per_atom": -0.365, "structure_is_from": "the Materials Project"}, {"formula": "NH3·H2O", "space_group": "Pbca", "share_of_atoms": 0.07, "formation_energy_eV_per_atom": -0.675}, {"formula": "Mn3O4", "space_group": "I4_1/amd", "share_of_atoms": 0.035, "formation_energy_eV_per_atom": -2.125}], "energy_above_that_mixture_meV_per_atom": 123}, "measured": ["Measured at an unlisted temperature: a = 5.691 Å, b = 9.500 Å, c = 12.745 Å, α = 104.06°, β = 92.72° and γ = 102.42° (Carlucci et al., CrystEngComm, 2006; COD 7203460). The relaxed volume is 7.2% smaller. In the measured cell, the relaxed fractional coordinates put every atom but H within 0.20 Å of its measured place, and every H within 0.41 Å. A measured place of H is often rough, above all where it was found with X-rays, which hardly see H and put it too near the atom that it is bonded to."], "notes_on_the_results": {"notes": ["DFT reaches this structure both by itself and after a learned potential has taken the relaxation's first steps. No distortion of lower symmetry was looked for, except any that an order of spins or orbitals brings, so the crystal may be unstable against one.", "Another state ties with parallel spins, which are shown by convention.", "The lowest orders that were compared lie within 1 meV per magnetic atom of each other, so in this method the crystal would order only below about 10 K, if at all, unless other pairs of spins couple more strongly.", "Its volume ends 7% smaller than in the measured structure from which it began. The calculation leaves out thermal and zero-point expansion.", "The strongest bonds, judged by their lengths, form separate MnC₂₆O₂N₄H₃₂Cl₂ groups, and the shortest contact between those is N–H at 1.72 Å. Between atoms other than H it is N–O at 2.72 Å.", "The formation energy is relative to N₂ molecules, H₂ molecules, antiferromagnetic δ-Mn (lower in r²SCAN+rVV10 than its usual form), graphite, O₂ molecules and Cl₂ molecules.", "The magnetic order is undecided, since the lowest states are too close to rank with confidence.", "The band gap runs from the top of the valence bands at the zone-boundary point k = (0, 0.5, 0) in the majority spin to the bottom of the conduction bands at the zone-boundary point k = (0.5, −0.5, 0) in the other. The least direct gap within one spin lies at the zone-boundary point k = (0, 0.5, −0.5). Here k is in the reciprocal axes of the conventional cell."]}, "run_times": {"relaxation_and_ground_state": ["The learned potential PET-OMat, first guess at the structure, which DFT may not use (67 atoms): 52 s on 4 vCPUs (Intel Xeon).", "r²SCAN+rVV10 single point, 16 runs (spin-polarised): from 10 s (67 atoms, 12 k-points, light settings) to 1.7 min (67 atoms, 96 k-points) on 16 vCPUs, summing to 6.9 min.", "r²SCAN+rVV10 relaxation, 6 runs (spin-polarised): from 16 s (67 atoms, 20 k-points, 2 steps) to 69 s (134 atoms, 48 k-points, 2 steps) on 16 vCPUs, summing to 4.9 min.", "r²SCAN+rVV10 single point with band energies, 2 runs (67 atoms, 96 k-points, spin-polarised): 73 s (bands at 54 k-points) and 83 s (bands at 21 k-points) on 16 vCPUs.", "Together these used 3.9 vCPU-hours."]}}